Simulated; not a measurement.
{"formula": "VTeSe4", "space_group": "C2/m", "property": "Bader charges", "method": {"name": "r²SCAN+rVV10, with Bader's analysis of the density", "program": "our DFT code", "known_error": "In our tests on over 100 crystals, our DFT code's and VASP's mean charges of an element differed by 0.01 e in the median, and by about 0.3 e at most, in perchlorates, where our DFT code's match a calculation with all the electrons."}, "notes": ["Sites are numbered by element in the order of the structure's list, and are given only where an element's atoms differ by 0.05 e or more.", "A Bader charge is not an oxidation state: in a salt it's usually smaller, and in an alloy it also counts how the atoms share the space.", "Our own script averages the atoms' charges, and gives any maximum of the density on a bond between two like atoms of a non-metal or metalloid to those atoms.", "Electrons between the atoms, as in an electride, count as an atom's unless the density has a maximum there.", "The values leave out spin–orbit coupling.", "The remaining notes are on the crystal's structure and ground state.", "Without a U, r²SCAN+rVV10 can turn an insulating sulfide or selenide with moments into a metal, as r²SCAN did GaV₄S₈ in our tests, though most such metals had no gap in HSE06 either.", "r²SCAN+rVV10 can give a metal moments that are too large, or that the real one lacks, and can choose the wrong order."], "caution": "The crystal's structure or ground state is in some doubt; see the notes after the results.", "structure": {"cell": {"a": 13.504, "b": 3.667, "c": 6.671, "beta": 117.94}, "sites": [["V", "2a", 0, 0, 0], ["Te", "2d", 0, 0.5, 0.5], ["Se", "4i", 0.1305, 0, 0.8197], ["Se", "4i", 0.3788, 0, 0.7317]], "relaxed_in": "r²SCAN+rVV10", "starting_structure": "a calculated one from the Alexandria database"}, "values": {"mean_charges_e": {"V": 1.43, "Te": 0.91, "Se": -0.58}, "charges_of_unlike_sites_e": {"Se1": -0.53, "Se2": -0.64}, "mean_basin_volumes_Å3": {"V": 10.4, "Te": 20.8, "Se": 28.7}}, "ground_state": {"method": "r²SCAN+rVV10", "program": "our DFT code", "energy_above_hull_meV_per_atom": 24, "magnetic_order": "ferromagnetic", "kind_of_order_is_decided_in_this_method": false}, "notes_on_the_results": {"notes": ["The remaining notes are on the crystal's structure and ground state.", "The magnetic order is undecided, since the lowest states are too close to rank with confidence."]}, "run_times": {"this_property": ["Our DFT code, r²SCAN+rVV10 single point with Bader charges (6 atoms, 768 k-points, spin-polarised): 29 s on 16 vCPUs (AMD EPYC)."]}}